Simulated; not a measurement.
{"formula": "MoF4", "space_group": "P1", "property": "refractive index and optical absorption", "method": {"name": "r²SCAN+U+rVV10 by independent particles, moved to HSE06's gap, without excitons, local fields, phonons or spin–orbit coupling", "program": "dft", "known_error": "We have no test on magnets, and in our tests on 54 other crystals with direct gaps over 1.2 eV, it missed the refractive index measured below the gap by 3% on average."}, "notes": ["Those differ slightly, which adds to the error of any difference between the runs, and can by itself fail a check.", "In a magnet one shift for all transitions is crude, and those within an ion's own shell, which colour many such crystals, are missing. Local fields would lower the index and the absorption most for light polarised perpendicular to its layers. In our tests on four layered semiconductors, that index less the one within the layers was 0.2 to 0.6 too high, so a large birefringence may be half the real one, and a small one many times too small or of the wrong sign.", "The onsets share the error of HSE06's gap. In our one test on a magnet of a 4d or 5d metal HSE06's gap was about 2 eV wider than the measured one, and in 44 magnetic insulators of 3d metals it missed by 0.7 eV on average.", "The remaining notes are on the crystal's structure and ground state.", "r²SCAN+U+rVV10 can choose the wrong magnetic order, or give one to a crystal that really has none."], "caution": "The crystal's structure or ground state is in some doubt; see the notes after the results.", "values": {"refractive_index_at_long_wavelengths": 1.74, "electronic_permittivity": 3.02, "refractive_index_at_589_nm": 1.77, "refractive_index_at_589_nm_by_polarisation": {"at 21° from c": 1.74, "at 12° from b": 1.75, "along a": 1.81}, "birefringence_at_long_wavelengths": 0.059, "birefringence_at_589_nm": 0.068, "abbe_number": 31, "onset_of_direct_absorption_at_1_per_μm_eV": 3.59, "onset_above_band_gap_eV": 0.61, "onset_of_direct_absorption_at_10_per_μm_eV": 5.55, "direct_absorption_at_589_nm_per_μm": 0, "efficiency_of_an_ideal_solar_cell_0.5_μm_thick_by_direct_absorption_percent": 1.2}, "structure": {"cell": {"a": 4.915, "b": 5.225, "c": 5.574, "alpha": 117.47, "beta": 102.42, "gamma": 90.01}, "sites": [["Mo", "1a", 0, 0, 0], ["Mo", "1a", 0.4451, 0.5024, 0.0048], ["F", "1a", 0.1661, 0.6352, 0.7659], ["F", "1a", 0.1656, 0.136, 0.7656], ["F", "1a", 0.2741, 0.3773, 0.2508], ["F", "1a", 0.287, 0.8777, 0.251], ["F", "1a", 0.6153, 0.3559, 0.7105], ["F", "1a", 0.6915, 0.8492, 0.6977], ["F", "1a", 0.7554, 0.3244, 0.1664], ["F", "1a", 0.7676, 0.8293, 0.1669]], "relaxed_in": "r²SCAN+U+rVV10 (U = 2.7 eV on Mo)", "starting_structure": "a calculated one from the Materials Project"}, "ground_state": {"method": "r²SCAN+U+rVV10", "program": "dft", "energy_above_hull_meV_per_atom": 22, "magnetic_order": "antiferromagnetic"}, "notes_on_the_results": {"notes": ["Every transition is moved up by 0.40 eV, which makes the least direct gap 2.99 eV, as in HSE06. That is also its band gap, to within 0.02 eV.", "The transition across r²SCAN+U+rVV10's least direct gap is forbidden or nearly so: its Kane energy 2|p|²/m is under 0.01 eV. No transition at that point up to 3.0 eV higher has a mean Kane energy of 1 eV.", "Direct absorption that is under 1 per μm, but can still matter in a thick piece, begins at the least direct gap of 2.99 eV.", "Some polarisation reaches 1 per μm at 3.53 eV, and each has done so by 3.67 eV. But they don't all reach it at once until 5.48 eV.", "Up to 10 eV, the mean ε₂, smoothed, has peaks of 0.36 at 4.1 eV, 0.66 at 5.6 eV and 4.4 at 9.6 eV.", "Sunlight (AM1.5G) offers 2.0 mA/cm² above the band gap of 2.98 eV, of which a film 500 nm thick on a mirror, with no reflection at its front, absorbs 0.5. With only the radiative loss of a perfect absorber with that gap, a film's efficiency would be 1.2%.", "The remaining notes are on the crystal's structure and ground state.", "The crystal's relaxation moved far from the starting structure.", "The crystal's structure is within 0.1 Å of space group Cm.", "Another structure of this formula, one built by analogy with a form of CrF₄, in space group C2/c, lies 8 meV per atom below the crystal.", "The gap in r²SCAN+U+rVV10 may be too narrow, but a U on Mo or W can also open a gap in a crystal that is really a metal.", "A U works against bonds between atoms of Mo or W, and favours moments in their place: in our tests with r²SCAN, it removed the pairs of MoO₂'s measured structure, and took the real La₂Mo₂O₇ from 9 to 67 meV per atom above the hull. Here such atoms have moments and lie near enough to bond, so those moments, the structure and any gap may be false, and the crystal may seem more stable than it is."]}, "run_times": {"this_property": ["HSE06 single point with band energies (20 atoms, 32 k-points, bands at 4 k-points, spin-polarised): 60 s on 16 vCPUs (AMD EPYC).", "PBEsol+U single point, 2 runs (20 atoms, 12 k-points, spin-polarised): 11 to 12 s each on 4 vCPUs (AMD EPYC).", "PBEsol+U search for the lowest filling of the orbitals (20 atoms, 12 k-points, spin-polarised, light settings): 20 s on 4 vCPUs (AMD EPYC).", "HSE06 single point with band energies (20 atoms, 32 k-points, bands at 4 k-points, spin-polarised): 6.3 min on 16 vCPUs (AMD EPYC).", "r²SCAN+U+rVV10 single point with independent-particle optics, 2 runs (20 atoms, 192 k-points, spin-polarised): 1.9 min (1 k-point for the optics, 51 empty bands) and 29 min (76 empty bands) on 16 vCPUs (AMD EPYC).", "Together these used 10 vCPU-hours."]}}